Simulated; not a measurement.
{"material": "amorphous La₀.₉Ga₀.₁O₁.₅ on GaN", "family": "amorphous insulators on GaN and silicon carbide", "design": {"channel": "GaN", "host": "La", "guest": "Ga", "share": 0.1, "nitrogen": 0}, "what": "band alignment of amorphous La₀.₉Ga₀.₁O₁.₅ on GaN(0001)", "method": "The line-up is the mean of 10 stacks in r²SCAN, and the insulator's edges are the median of 6 vibrating cells in dielectric-dependent PBE0. All were quenched with the learned potential PET-MAD. The channel's edges are HSE06's, with spin–orbit coupling. The code is our DFT code, but for the channel's lattice and spin–orbit shift and the permittivity, which are VASP's. The interfaces are abrupt, with no interlayer. A stack has a gap if r²SCAN gives it over 0.3 eV at its one k-point. The others are averaged in, and the barriers are unsound if they are the majority. The optical permittivity is from r²SCAN in VASP.", "check_against_measurements": {"summary": "Barriers for holes were compared with 18 photoemission values from three groups, mostly of simple oxides on GaN. A change of insulator within one group's values was 0.63 eV off, against 1.03 eV for predicting no change, but among the metal oxides alone it was hardly better than predicting no change. Barriers for electrons failed the same check (1.6 eV off, no better than no change), and oxynitrides, the interface's own dipole and the other properties are unchecked.", "properties": {"barrier for holes": {"bar": "missed, with an error in a change of 0.63 eV, where 0.5 was allowed and predicting no change gives 1.03", "least_change_taken_as_resolved": "0.65 eV"}}, "failed": {"barrier for electrons": "an error in a change of 1.63 eV, against a bar of 0.50 and 1.60 for predicting no change"}}, "known_limit": "Against 12 measured cases on GaN and SiC, ten of this method's conduction edges were within about 0.8 eV, as often high as low. MgO's was about 3 eV too low, and that of an oxide of Al and Ti 1.5 eV too high. So a change in the barrier for electrons between insulators was no better than predicting none.", "caveats": ["By our own rule, a cell is partly crystallised if its cations' strongest Bragg peak is over half a perfect crystal's. Glassy ones have 0.15 to 0.4 of it, and some lie between.", "The hybrid's gaps of these glasses can miss those of real films by about 2 eV either way. Silica's is 9.9 eV against a measured 8.9 (Afanas'ev and Stesmans, 2000), and MgO's barriers on GaN are 2.3 eV for holes and 0.1 for electrons, against a measured 1.2 and 2.8 (Supardan and colleagues, 2019)."], "against_photoemission": "This very pair wasn't compared. In the check's La₂O₃ on GaN, the barrier for holes is 0.97 eV below one group's measured value. This design may miss by another amount.", "percent_of_stacks_with_a_gap": 100.0, "channel_gap_ev": 3.154, "values": {"electron_barrier_ev": 1.719, "hole_barrier_ev": 0.337, "insulator_gap_ev": 5.21, "density_g_cm3": 5.923, "optical_permittivity": 4.072}, "standard_errors_of_sampling": {"electron_barrier_ev": 0.152, "hole_barrier_ev": 0.095, "insulator_gap_ev": 0.097, "density_g_cm3": 0.079, "optical_permittivity": 0.043}, "partly_crystallised_but_counted_with_the_rest": {"stacks": "1 of 10", "cells_of_the_glass": "0 of 6"}, "definitions": "The barrier for holes is the channel's valence edge less the insulator's, and that for electrons is the insulator's conduction edge less the channel's. By our own rule, the glass's valence edge passes over one filled level for every 20 anions, which in oxides usually puts it 0.2 to 0.7 eV under the highest, and with nitrogen can put it further. Its conduction edge passes over up to as many empty levels that are spread over fewer than ten atoms.", "run_times": ["r²SCAN and HSE06 on the channel's crystal in our DFT code (4 atoms): 11 s on 16 vCPUs (Intel Xeon).", "melt, quench and vibrations of the glass with PET-MAD, 6 runs (95 atoms): 1,772 to 2,278 s each on 4 vCPUs (AMD EPYC, Intel Xeon).", "r²SCAN relaxation of the glass in our DFT code, 6 runs (95 atoms): 140 to 1,035 s each on 16 vCPUs (AMD EPYC).", "levels of the glass in our DFT code, once with HSE06 and twice with dielectric-dependent PBE0, 6 runs (95 atoms): 300 to 562 s each on 16 vCPUs (AMD EPYC, Intel Xeon).", "melt and quench of the insulator on the channel with PET-MAD, 10 runs (277 atoms): 1,305 to 1,828 s each on 16 vCPUs (AMD EPYC).", "r²SCAN relaxation of the stack in our DFT code, 10 runs (367 atoms): 391 to 1,354 s each on 16 vCPUs (AMD EPYC, Intel Xeon)."]}